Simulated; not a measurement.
{"formula": "SrZnOS", "space_group": "Cmc2_1", "property": "Raman spectrum", "method": {"name": "harmonic modes at Γ, from force constants, Born charges and Raman tensors by perturbation theory in r²SCAN, with Placzek's formula for a powder's areas at 532 nm and 300 K, off resonance", "program": "The DFT code, with our own scripts for the modes, their symmetries and their areas", "known_error": "In our tests on 40 insulators, half of 110 measured Raman lines were met within 1.4%, and nine in ten within 7%; the line of largest area was the one that is measured strongest in 8 of 10 crystals (whose spectra we took from memory), and no efficiency was set against a measured one."}, "notes": ["Strongest means of largest area. Widths aren't calculated, and a narrow line may stand taller.", "Only a few kinds of bond are examined in naming a mode's motion, so it may also stretch others.", "Stability away from Γ wasn't calculated.", "The remaining notes are on the crystal's structure and ground state.", "The gap in r²SCAN is typically 20 to 30% too narrow, by our tests."], "caution": "Some of these results are doubtful; see the notes after them.", "structure": {"cell": {"a": 3.917, "b": 13.339, "c": 5.969}, "sites": [["Sr", "4a", 0, 0.1511, 0], ["Zn", "4a", 0, 0.4325, 0.076], ["O", "4a", 0, 0.4454, 0.4052], ["S", "4a", 0, 0.1664, 0.4978]], "relaxed_in": "r²SCAN", "starting_structure": "a calculated one from the Open Quantum Materials Database"}, "values": {"lines_allowed_by_symmetry": 21, "strongest_line_cm-1": 55, "strongest_line_percent_of_area": 19, "strongest_line_efficiency_1e-9_per_cm_per_sr": 33, "total_efficiency_1e-9_per_cm_per_sr": 170, "lines": [{"frequency_cm-1": 55, "symmetry": "A1", "area_percent_of_strongest": 100, "kinetic_energy_and_motion": "Sr 54%, Zn 28%"}, {"frequency_cm-1": 87, "symmetry": "A2", "area_percent_of_strongest": "<1", "kinetic_energy_and_motion": "Sr 90%"}, {"frequency_cm-1": 94, "symmetry": "B2", "area_percent_of_strongest": 3, "kinetic_energy_and_motion": "Sr 73%, S 15%"}, {"frequency_cm-1": 102, "symmetry": "A2", "area_percent_of_strongest": 93, "kinetic_energy_and_motion": "Zn 85%"}, {"frequency_cm-1": 124, "symmetry": "B1", "area_percent_of_strongest": "<1", "kinetic_energy_and_motion": "Zn 48%, Sr 46%"}, {"frequency_cm-1": 140, "symmetry": "A1", "area_percent_of_strongest": 30, "kinetic_energy_and_motion": "Zn 50%, Sr 42%"}, {"frequency_cm-1": 144, "symmetry": "B2", "area_percent_of_strongest": 2, "kinetic_energy_and_motion": "Sr 46%, Zn 43%"}, {"frequency_cm-1": 172, "symmetry": "A1", "area_percent_of_strongest": 62, "kinetic_energy_and_motion": "Sr 38%, S 35%, Zn 25%"}, {"frequency_cm-1": 202, "symmetry": "B2", "area_percent_of_strongest": 1, "kinetic_energy_and_motion": "S 51%, Zn 24%, Sr 23%"}, {"frequency_cm-1": 213, "symmetry": "B1", "area_percent_of_strongest": 2, "kinetic_energy_and_motion": "S 74%, Zn 20%"}, {"frequency_cm-1": 223, "symmetry": "A1", "area_percent_of_strongest": 19, "kinetic_energy_and_motion": "S 61%, Zn 22%, Sr 17%"}, {"frequency_cm-1": 226, "symmetry": "A2", "area_percent_of_strongest": 7, "kinetic_energy_and_motion": "S 85%"}, {"frequency_cm-1": 230, "symmetry": "B2", "area_percent_of_strongest": 1, "kinetic_energy_and_motion": "Zn 64%, S 24%"}, {"frequency_cm-1": 252, "symmetry": "B2", "area_percent_of_strongest": 42, "kinetic_energy_and_motion": "S 83%"}, {"frequency_cm-1": 256, "symmetry": "A1", "area_percent_of_strongest": 53, "kinetic_energy_and_motion": "S 66%, Zn 28%"}, {"frequency_cm-1": 330, "symmetry": "A2", "area_percent_of_strongest": 66, "kinetic_energy_and_motion": "O 90%"}, {"frequency_cm-1": 343, "symmetry": "B1", "area_percent_of_strongest": 19, "kinetic_energy_and_motion": "O 88%"}, {"frequency_cm-1": 364, "symmetry": "A1", "area_percent_of_strongest": 15, "kinetic_energy_and_motion": "O 85%"}, {"frequency_cm-1": 415, "symmetry": "B2", "area_percent_of_strongest": 2, "kinetic_energy_and_motion": "O 85%; stretches Zn–O"}, {"frequency_cm-1": 526, "symmetry": "A1", "area_percent_of_strongest": 2, "kinetic_energy_and_motion": "O 89%; stretches Zn–O"}, {"frequency_cm-1": 565, "symmetry": "B2", "area_percent_of_strongest": "<1", "kinetic_energy_and_motion": "O 94%; stretches Zn–O"}], "optical_modes_by_where_symmetry_allows_them": {"Raman": "4A2", "Raman and infrared": "7A1 + 3B1 + 7B2"}, "mean_electronic_permittivity": 4.24}, "ground_state": {"method": "r²SCAN", "program": "dft", "energy_above_hull_meV_per_atom": 9, "magnetic_order": "none"}, "notes_on_the_results": {"notes": ["The line at 102 cm⁻¹ is 93% as strong as the strongest, so a small error could make them change places.", "In the vibration at 55 cm⁻¹, with the largest move of an atom taken as 0.1 Å, the first-order changes of length include +0.01 to +0.02 Å for Sr–S (2.98 to 3.12 Å long).", "Polar modes are given at their transverse frequencies, with only the Raman area that is scattered within about 15 cm⁻¹ of those. Their longitudinal and oblique waves scatter at other frequencies, up to 604 cm⁻¹, and are left out of the lines, the total and the shares.", "The remaining notes are on the crystal's structure and ground state.", "The crystal lies 9 meV per atom above another structure of this formula, one from OQMD in space group P6_3mc."]}, "run_times": {"this_property": ["r²SCAN DFPT Γ-point phonons, permittivity and Born charges with their ground state (8 atoms, 60 k-points, further k-points of its own for the field's response): 18 s on 16 vCPUs (AMD EPYC).", "r²SCAN DFPT Raman tensors and χ⁽²⁾ with their ground state (8 atoms, 48 k-points, 700-point k-mesh for the density and further k-points of its own for the field's response): 1.7 min on 16 vCPUs (AMD EPYC).", "Together these used 33 vCPU-minutes."]}}